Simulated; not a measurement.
{"formula": "V12Sn3Bi", "space_group": "Pmmm", "property": "electric field gradients and quadrupole couplings", "method": {"name": "r²SCAN", "program": "dft", "known_error": "In our tests on 74 crystals, none a known magnet or with a U, 83 quadrupole couplings lay typically 10% from the measured ones, but small ones can be far off, and in four salts with nearly degenerate d orbitals Fe's Mössbauer splittings were mostly 1.6 to 3 times too large."}, "notes": ["The gradients are for atoms at rest. Vzz is the tensor's principal value of largest size. A coupling is the size of eQVzz/h, for the isotope's tabulated quadrupole moment Q (Stone, IAEA, INDC(NDS)-0833, 2021, and for Bi arXiv:2503.19488). A site's number counts its element's sites in the structure's order. The gradients are calculated with harder PAW data than usual, which can change the gradients at elements other than Bi by about a tenth.", "Spin–orbit coupling is left out, which can move the gradients at and beside Sn and Bi. In our tests it moved some heavy elements' by next to nothing, and Bi's in Bi₂Se₃ by over half.", "The gradients are those of the magnetic state, whose order, uneven filling of the orbitals or slight distortion can give a site a gradient or an asymmetry that the structure's symmetry forbids. Where it makes a site's atoms differ, the largest is given. An NQR line leaves out the hyperfine field of that order, which would split it."], "caution": "Some of these results are doubtful; see the notes after them.", "values": {"sites": {"V1": {"Vzz_1e21_V_per_m2": 1.27, "asymmetry": 0.89, "isotope": "51V", "quadrupole_coupling_size_MHz": 1.6, "highest_NQR_line_MHz": 0.314}, "V2": {"Vzz_1e21_V_per_m2": 2.5, "asymmetry": 0.47, "isotope": "51V", "quadrupole_coupling_size_MHz": 3.15, "highest_NQR_line_MHz": 0.659}, "V3": {"Vzz_1e21_V_per_m2": -0.99, "asymmetry": 0.56, "isotope": "51V", "quadrupole_coupling_size_MHz": 1.24, "highest_NQR_line_MHz": 0.257}, "V4": {"Vzz_1e21_V_per_m2": 2.29, "asymmetry": 0.51, "isotope": "51V", "quadrupole_coupling_size_MHz": 2.87, "highest_NQR_line_MHz": 0.599}, "V5": {"Vzz_1e21_V_per_m2": -1.65, "asymmetry": 0.96, "isotope": "51V", "quadrupole_coupling_size_MHz": 2.08, "highest_NQR_line_MHz": 0.401}, "Sn1": {"Vzz_1e21_V_per_m2": -1.61, "asymmetry": 0.46}, "Sn2": {"Vzz_1e21_V_per_m2": -0.7, "asymmetry": 0.39}, "Bi": {"Vzz_1e21_V_per_m2": 3.41, "asymmetry": 0.53, "Vzz_axis": "at 79° to its shortest bond (to V)", "isotope": "209Bi", "quadrupole_coupling_size_MHz": 34.8, "highest_NQR_line_MHz": 5.67}}}, "structure": {"cell": {"a": 4.988, "b": 4.991, "c": 9.896}, "sites": [["V", "2m", 0, 0.2561, 0], ["V", "2n", 0, 0.2438, 0.5], ["V", "2s", 0.5, 0, 0.1254], ["V", "2s", 0.5, 0, 0.3701], ["V", "4x", 0.2396, 0.5, 0.2465], ["Sn", "1f", 0.5, 0.5, 0], ["Sn", "2q", 0, 0, 0.2496], ["Bi", "1h", 0.5, 0.5, 0.5]], "relaxed_in": "r²SCAN", "starting_structure": "a guess, made by putting other elements into a structure that a learned potential had relaxed, and scaling its cell"}, "ground_state": {"method": "r²SCAN", "program": "dft", "energy_above_hull_meV_per_atom": 55, "magnetic_order": "antiferromagnetic"}, "notes_on_the_results": {"notes": ["By Löwdin's projections, Bi's p orbital along the axis of Vzz holds 1.28 electrons, and the two across it 1.27 each on average. These counts move charge from anions to cations, so they compare only between sites with like neighbours, and to about 0.03 electron. In our tests an imbalance of under 0.2 electron followed the gradient poorly.", "At V1, V2, V3, V4, V5, Sn1 and Sn2, a coarser mesh of k-points may change the gradient by up to a quarter, or by 0.04 × 10²¹ V/m² where it is small.", "Where the asymmetry is near 1, Vzz's sign and axis say little.", "The remaining notes are on the crystal's structure and ground state.", "DFT often gives a metal weak moments that the real one lacks, so this one's may not be real.", "In its magnetic order, a distortion strains the crystal by up to 0.8% and shifts atoms by up to 0.09 Å, which is averaged out in the structure that is given."]}, "run_times": {"this_property": ["r²SCAN single point with electric field gradients, 2 runs (16 atoms, spin-polarised, 800 eV cutoff): 18 min (360 k-points) and 48 min (800 k-points) on 16 vCPUs (Intel Xeon).", "r²SCAN single point (16 atoms, 360 k-points, spin-polarised): 8.6 min on 16 vCPUs (Intel Xeon).", "Together these used 20 vCPU-hours."]}}